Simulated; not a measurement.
{"material": "amorphous Hf₆₇Si₂₀Zr₁₃ oxynitride with 27% N", "family": "amorphous high-κ oxides", "design": {"base": "Hf", "second": "Zr", "second_percent": 13, "third": "Si", "third_percent": 20, "fourth": null, "fourth_percent": 0, "nitrogen": 27}, "nominal_atomic_percent": {"Hf": 24.26, "N": 17.22, "O": 46.57, "Si": 7.24, "Zr": 4.71}, "method": "One cell of this glass, which learned potentials quenched from the melt and DFT then relaxed. One cell's values scatter about the glass's. Springs kept the hot anions from pairing. So fast a quench leaves more disorder than a real glass has, and the composition may really crystallise or unmix. VASP then calculated the cells in r²SCAN+rVV10 at one k-point, without spin. A cell counts as relaxed if no force is over 0.15 eV/Å. A learned potential proposes how the ions follow a strain or a field, and directions in which it slides are pinned. That can leave one cell's modulus a fifth too high. The moduli are Voigt's averages, an upper bound. Neighbours are counted within 1.32 times the cation's usual distance to its three nearest anions, and their means are over the cations. The mean bond length averages each kind of bond's median. The formation energy is from the elements' crystals and molecules, whose runs had their own cutoff and k-meshes, with no correction. The electrons' responses are plain r²SCAN's. The spectrum is of independent electrons on a finer mesh, with the empty bands raised by HSE06's shift. Tauc's line is fitted where α is 30,000 to 200,000 per cm, and no gap is given where it ends well below the cells' lowest transitions. The index is at 633 nm, from ε∞ in a finite field, with that spectrum's dispersion.", "check_against_measurements": {"summary": "Against measurements on dense films and bulk glasses of oxides and oxynitrides, this method's mean error, and its root-mean-square error in a change, were: density 1% low and 5% (45 cases); Young's modulus 18% low and 21% (29 cases); index 1% high and 3% (34 cases); dielectric constant κ 3% low and 37% (76 cases); Tauc gap 13% low and 23% (31 cases, and 1 with no value). Over amorphous materials of all sorts, they were 1% high and 2% for 50 bond lengths, and 1% high and 13% for 53 coordination numbers. No formation energy or thermal conductivity was compared.", "properties": {"density": {"bar": "met", "least_change_taken_as_resolved": "12%"}, "Young's modulus": {"bar": "missed, with an error in a change of 21% (23% among films), against a bar of 11% and 64% for predicting no change", "least_change_taken_as_resolved": "26%"}, "refractive index": {"bar": "missed, with an error in a change of 4.1% among films, against a bar of 3.5% and 19% for predicting no change", "least_change_taken_as_resolved": "7%"}, "dielectric constant κ": {"bar": "missed, with an error in a change of 37% (45% among films), against a bar of 15% and 90% for predicting no change", "least_change_taken_as_resolved": "57%"}, "Tauc gap": {"bar": "missed, with an error in a change of 23%, against a bar of 9% and 39% for predicting no change", "least_change_taken_as_resolved": "26%"}, "mean bond length": {"bar": "missed, with an error in a change of 2.7% among films, against a bar of 2% and 22% for predicting no change", "least_change_taken_as_resolved": "4%"}, "mean coordination number": {"bar": "missed, with an error in a change of 13% (15% among films), against a bar of 10% and 69% for predicting no change", "least_change_taken_as_resolved": "17%"}}}, "atoms_in_the_cell": {"Hf": 25, "N": 18, "O": 47, "Si": 7, "Zr": 5}, "density_g_per_cm3": 8.085, "youngs_modulus_gpa": 174.75, "mean_coordination": 5.703, "mean_bond_length_angstrom": 2.067, "formation_energy_ev_per_atom": -2.999, "static_dielectric_constant": 18.294, "refractive_index": 2.213, "tauc_gap_ev": 3.958, "bulk_modulus_gpa": 149.938, "shear_modulus_gpa": 66.915, "electronic_dielectric_constant": 4.695, "hse06_gap_between_levels_at_gamma_ev": 4.198, "failures": [], "structure_from_the_learned_potential": {"cubic_cell_side_angstrom": 10.781, "positions_angstrom": {"Hf": [[5.719, 0.605, 4.76], [2.723, 9.984, 6.391], [8.748, 9.661, 1.278], [1.611, 4.316, 0.184], [5.793, 10.454, 0.134], [7.709, 1.655, 9.089], [9.17, 4.189, 0.4], [6.133, 8.529, 3.282], [9.075, 6.882, 3.318], [9.917, 9.568, 8.581], [8.337, 9.447, 5.315], [0.474, 7.012, 6.032], [3.197, 0.119, 2.514], [3.883, 6.586, 5.42], [5.671, 5.468, 3.106], [8.175, 3.266, 3.335], [2.1, 10.298, 10.18], [0.388, 9.841, 3.592], [5.948, 9.024, 7.356], [5.48, 3.382, 10.475], [3.086, 2.269, 5.249], [3.354, 4.586, 8.228], [1.457, 1.898, 8.283], [6.375, 4.122, 6.558], [3.579, 7.516, 0.721]], "N": [[9.589, 8.753, 10.368], [7.157, 6.707, 2.405], [0.544, 0.204, 9.073], [10.398, 7.987, 2.314], [5.76, 3.904, 1.745], [10.147, 0.027, 2.137], [2.217, 6.093, 1.253], [5.71, 1.705, 9.17], [10.645, 5.062, 6.53], [3.749, 6.801, 9.33], [6.264, 9.445, 5.308], [4.094, 8.225, 6.763], [5.528, 4.674, 8.816], [3.458, 2.664, 7.466], [6.73, 8.793, 0.941], [9.682, 3.003, 4.696], [8.181, 8.998, 3.349], [1.372, 4.1, 8.766]], "O": [[1.757, 1.051, 6.464], [5.593, 9.729, 9.156], [5.543, 6.475, 0.187], [3.567, 0.216, 4.81], [2.306, 9.06, 8.316], [10.046, 10.613, 5.324], [7.777, 0.359, 10.763], [1.612, 3.684, 4.942], [5.152, 2.46, 5.551], [4.787, 0.196, 7.032], [2.05, 6.783, 4.64], [0.059, 2.92, 0.023], [8.046, 6.319, 10.549], [2.26, 6.461, 7.252], [10.379, 7.64, 7.839], [1.448, 0.963, 3.508], [7.65, 2.699, 7.244], [1.261, 8.999, 5.616], [9.43, 4.835, 8.926], [5.032, 1.513, 0.977], [3.955, 2.127, 3.218], [10.389, 2.638, 7.647], [1.974, 0.84, 0.931], [1.469, 3.617, 2.118], [7.602, 3.273, 10.271], [4.531, 7.333, 2.451], [8.749, 0.345, 7.927], [3.203, 0.776, 9.067], [3.48, 3.812, 10.269], [9.091, 2.541, 1.726], [8.069, 8.667, 7.349], [3.875, 9.713, 0.664], [7.642, 5.606, 6.887], [5.211, 10.353, 2.937], [4.458, 5.059, 6.509], [3.82, 5.021, 3.874], [10.758, 5.511, 4.034], [7.684, 0.799, 5.286], [10.701, 5.502, 0.212], [2.169, 9.295, 2.872], [5.667, 6.942, 4.66], [9.518, 7.643, 5.183], [8.887, 4.916, 2.333], [6.38, 7.266, 8.534], [6.599, 1.826, 3.196], [6.824, 4.419, 4.488], [1.824, 8.414, 10.772]], "Si": [[10.636, 4.266, 8.005], [0.027, 4.208, 5.079], [3.087, 7.66, 8.042], [5.378, 6.272, 9.317], [7.003, 7.118, 0.771], [4.43, 1.382, 8.127], [5.315, 2.394, 2.337]], "Zr": [[8.44, 6.642, 8.301], [0.302, 1.769, 1.869], [9.271, 1.553, 6.169], [1.98, 5.337, 3.134], [0.179, 7.446, 0.505]]}}, "structure_relaxed_by_dft": {"cubic_cell_side_angstrom": 10.792, "positions_angstrom": {"Hf": [[5.718, 0.606, 4.771], [2.731, 10.016, 6.432], [8.738, 9.732, 1.234], [1.626, 4.308, 0.197], [5.768, 10.485, 0.102], [7.722, 1.688, 9.102], [9.186, 4.178, 0.426], [6.141, 8.551, 3.268], [9.091, 6.885, 3.318], [9.929, 9.57, 8.558], [8.353, 9.466, 5.301], [0.476, 7.016, 6.036], [3.203, 0.119, 2.512], [3.879, 6.59, 5.423], [5.677, 5.496, 3.093], [8.178, 3.255, 3.366], [2.068, 10.302, 10.195], [0.416, 9.838, 3.613], [5.965, 9.03, 7.358], [5.476, 3.391, 10.493], [3.072, 2.261, 5.242], [3.349, 4.592, 8.222], [1.475, 1.903, 8.293], [6.355, 4.103, 6.542], [3.597, 7.529, 0.705]], "N": [[9.628, 8.826, 10.374], [7.173, 6.728, 2.383], [0.542, 0.211, 9.049], [10.453, 7.938, 2.325], [5.722, 3.913, 1.749], [10.199, 10.786, 2.135], [2.265, 6.072, 1.233], [5.714, 1.671, 9.217], [10.661, 5.072, 6.557], [3.765, 6.81, 9.329], [6.28, 9.46, 5.307], [4.098, 8.243, 6.768], [5.545, 4.671, 8.804], [3.47, 2.657, 7.494], [6.737, 8.831, 0.93], [9.688, 3.007, 4.721], [8.21, 8.997, 3.333], [1.373, 4.101, 8.788]], "O": [[1.756, 1.07, 6.462], [5.55, 9.703, 9.161], [5.568, 6.486, 0.169], [3.57, 0.206, 4.832], [2.292, 9.046, 8.348], [10.067, 10.625, 5.334], [7.772, 0.378, 10.786], [1.612, 3.689, 4.957], [5.151, 2.474, 5.563], [4.816, 0.197, 7.036], [2.044, 6.808, 4.641], [0.049, 2.911, 0.052], [8.084, 6.379, 10.541], [2.276, 6.456, 7.247], [10.392, 7.624, 7.85], [1.456, 0.948, 3.529], [7.634, 2.69, 7.257], [1.277, 9.02, 5.654], [9.425, 4.819, 8.95], [5.022, 1.519, 0.987], [3.947, 2.116, 3.238], [10.401, 2.638, 7.659], [1.98, 0.845, 0.932], [1.475, 3.626, 2.132], [7.6, 3.286, 10.313], [4.557, 7.349, 2.429], [8.739, 0.351, 7.955], [3.195, 0.741, 9.057], [3.488, 3.811, 10.266], [9.096, 2.523, 1.76], [8.098, 8.683, 7.342], [3.881, 9.728, 0.665], [7.643, 5.588, 6.874], [5.212, 10.375, 2.948], [4.458, 5.056, 6.506], [3.817, 5.063, 3.862], [10.752, 5.518, 4.064], [7.702, 0.814, 5.261], [10.717, 5.489, 0.231], [2.189, 9.294, 2.875], [5.656, 6.972, 4.648], [9.55, 7.673, 5.175], [8.87, 4.902, 2.353], [6.39, 7.264, 8.51], [6.584, 1.842, 3.209], [6.822, 4.433, 4.48], [1.825, 8.422, 0.035]], "Si": [[10.644, 4.265, 8.029], [0.023, 4.212, 5.108], [3.094, 7.664, 8.043], [5.39, 6.27, 9.306], [7.02, 7.153, 0.758], [4.44, 1.37, 8.149], [5.301, 2.403, 2.348]], "Zr": [[8.445, 6.625, 8.28], [0.301, 1.77, 1.894], [9.278, 1.543, 6.195], [1.965, 5.361, 3.133], [0.164, 7.448, 0.486]]}}, "run_times": ["melt and quench on the learned potential PET-MAD-S 1.6 (with VASP's single points, to correct its pressure), 6 runs (97 to 105 atoms): 3,689 to 7,613 s each on 4 vCPUs (AMD EPYC, Intel Xeon).", "r²SCAN+rVV10 relaxation in VASP, 6 runs (97 to 105 atoms): 313 to 860 s each on 16 vCPUs (AMD EPYC, Intel Xeon).", "r²SCAN response to a field in VASP, 4 runs (97 to 105 atoms): 1,372 to 1,665 s each on 16 vCPUs (AMD EPYC, Intel Xeon).", "r²SCAN+rVV10 force constants in VASP, 4 runs (97 to 105 atoms): 691 to 944 s each on 16 vCPUs (AMD EPYC, Intel Xeon).", "r²SCAN+rVV10 elastic constants in VASP, 5 runs (102 to 105 atoms): 721 to 1,225 s each on 16 vCPUs (AMD EPYC, Intel Xeon).", "HSE06 levels in VASP, 4 runs (97 to 105 atoms): 188 to 301 s each on 16 vCPUs (AMD EPYC, Intel Xeon).", "r²SCAN optical spectrum in VASP, 4 runs (97 to 105 atoms): 823 to 898 s each on 16 vCPUs (AMD EPYC).", "r²SCAN+rVV10 elastic constants in VASP, with no result: 1,111 s on 16 vCPUs (AMD EPYC)."]}